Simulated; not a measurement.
{"formula": "MnFeBr4", "space_group": "C2/m", "property": "effective masses", "method": {"name": "r²SCAN+U+rVV10 without spin–orbit coupling or phonons, as the bare bands' conductivity masses, averaged over each edge's carriers at 300 K", "program": "The DFT code and BoltzTraP2 26.3.1", "known_error": "We have no test on magnets, whose masses depend strongly on the functional and the U."}, "notes": ["The layers lie in the ab plane.", "A carrier's mass is the harmonic mean over directions.", "The distance to the next band is the least at one k-point, among the states within 0.1 eV of the edge.", "A density-of-states mass is that of one band with both spins which would hold as many carriers.", "The moments are held in their order, which a real crystal may have lost at 300 K. Another order, even of nearly the same energy, can halve or double a heavy mass.", "Values are capped at 50 mₑ. A heavier mass is only rough, and the interpolation's noise can make it far too light.", "These masses can depend strongly on the U, and with the same U two codes differed by a quarter in one of our tests. Real carriers in such a crystal may hop as small polarons, which are left out.", "Coordinates of k are in the reciprocal axes of the conventional cell.", "The remaining notes are on the crystal's structure and ground state.", "In our tests on five chlorides and bromides, the gap in r²SCAN with a U was up to 1.5 eV too narrow.", "r²SCAN+U+rVV10 can choose the wrong magnetic order, or give one to a crystal that really has none.", "With a U, an order of the d orbitals can distort a crystal far more than it really does."], "caution": "Some of these results are doubtful; see the notes after them.", "structure": {"cell": {"a": 6.643, "b": 3.791, "c": 12.697, "beta": 100.35}, "sites": [["Mn", "2a", 0, 0, 0], ["Fe", "2d", 0, 0.5, 0.5], ["Br", "4i", 0.206, 0, 0.6182], ["Br", "4i", 0.3751, 0, 0.1231]], "relaxed_in": "r²SCAN+U+rVV10 (U = 1.7 eV on Mn and 2.5 eV on Fe)", "starting_structure": "a calculated one, made by putting other elements into a structure from the Materials Project or the Crystallography Open Database and relaxing it with the learned potential PET-OMat"}, "values": {"electron_mass_mₑ": 2.2, "electron_masses_by_direction_mₑ": {"along b": 0.81, "along a": 7.7, "normal to the ab plane": "over 50"}, "electron_mass_within_layers_mₑ": 1.5, "electron_density_of_states_mass_mₑ": 2.3, "effective_density_of_conduction_states_at_300_K_per_cm3": 8.8e+19, "conduction_bottom_at": "zone-boundary point k = (1, 0, −0.5)", "distance_to_the_next_conduction_band_of_its_spin_eV": 0.81, "distance_to_the_conduction_bottom_of_the_other_spin_eV": 1.0, "hole_mass_mₑ": 2.1, "hole_masses_by_direction_mₑ": {"along b": 1.1, "along a": 1.8, "normal to the ab plane": "over 50"}, "hole_mass_within_layers_mₑ": 1.4, "hole_density_of_states_mass_mₑ": 2.2, "effective_density_of_valence_states_at_300_K_per_cm3": 8e+19, "valence_top_at": "zone-boundary point k = (0, 0, 0.5)", "distance_to_the_next_valence_band_of_its_spin_eV": 0.01, "distance_to_the_valence_top_of_the_other_spin_eV": 0.31}, "ground_state": {"method": "r²SCAN+U+rVV10", "program": "dft", "energy_above_hull_meV_per_atom": 2, "magnetic_order": "ferrimagnetic"}, "notes_on_the_results": {"notes": ["Electrons, whose edge lies at the zone-boundary point k = (1, 0, −0.5): 0.81 mₑ along b, 7.69 along a and 320 normal to the ab plane, with a harmonic mean of 2.18. Within the layers the mass runs from 0.81 mₑ along b to 7.69 along a, with a harmonic mean of 1.46. Their density-of-states mass, that of one band with both spins which would hold as many carriers as all their valleys do, is 2.32 mₑ. At the edge's own wavevector, the next band of its spin lies 0.93 eV higher. Among the states within 0.1 eV of the edge, that vertical distance falls to about 0.81 eV. The other spin's edge lies about 1.00 eV higher.", "Holes, whose edge lies at the zone-boundary point k = (0, 0, 0.5): 1.09 mₑ along b, 1.84 along a and 900 normal to the ab plane, with a harmonic mean of 2.06. Within the layers the mass runs from 1.09 mₑ along b to 1.84 along a, with a harmonic mean of 1.37. Their density-of-states mass, that of one band with both spins which would hold as many carriers as all their valleys do, is 2.17 mₑ. At the edge's own wavevector, the next band of its spin lies 0.03 eV lower. Among the states within 0.1 eV of the edge, that vertical distance falls to about 0.01 eV. The other spin's edge lies about 0.31 eV lower.", "HSE06 puts the conduction bottom at zone-boundary point k = (0.5, 0.5, 0), so the electrons' masses may differ from these.", "The remaining notes are on the crystal's structure and ground state.", "The crystal's structure is within 0.1 Å of space group R-3m.", "The crystal's relaxation began in space group R-3m with 6 atoms in the primitive cell, and didn't keep that symmetry."]}, "run_times": {"this_property": ["r²SCAN+U+rVV10 single point with band energies, 5 runs (6 atoms, 240 k-points, spin-polarised): from 8 s to 15 s (both of those: bands at 320 k-points) on 16 vCPUs (AMD EPYC), summing to 54 s.", "BoltzTraP2, band interpolation and Boltzmann transport (6 atoms, 6 bands, 615 irreducible k-points): 10 s on 4 vCPUs (AMD EPYC).", "Together these used 15 vCPU-minutes."]}}